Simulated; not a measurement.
{"formula": "PbLaPaO2", "space_group": "I4mm", "property": "magnetic ground state among collinear orders", "method": {"name": "r²SCAN", "program": "dft", "known_error": "On compounds of Ce, Yb and the actinides in our tests, it told rightly whether a magnet has a net moment or is an antiferromagnet in 29 of 41, and gave moments to 30 of 43 that have no magnetic order. Its competing phases and elements may have used any of our builds. Put on one zero, their energies agreed within 0.13 meV per atom in nine of ten, but about one magnetic run in fifty ended in another state."}, "notes": ["The moments are spins alone, and a site's is that within a sphere whose radius is about 0.4 of its atom's shortest bond.", "The values with spin–orbit coupling rest on a further run, with no atom moved and the spins started along c. All the others leave it out.", "The polarisation is averaged over about 0.1 eV.", "Few compounds of Pa have been made, so a missing competing phase is likelier than usual.", "A partly filled 5f shell has several states in r²SCAN, and a calculation can end in one that is up to 0.1 eV per atom above the lowest, with another gap and another ranking of the magnetic orders. In our tests, r²SCAN's volumes for metals with moments on uranium, plutonium or americium ran from 6% too small to 15% too large.", "DFT can miss strong correlation in the 5f bands of protactinium, so the real states at the Fermi level may be quite different.", "Without a U, r²SCAN can turn an insulating oxide or halide with moments into a metal.", "r²SCAN can give a metal moments that are too large, or that the real one lacks, and can choose the wrong order."], "caution": "Some of these results are doubtful; see the notes after them.", "values": {"magnetic_order": "ferromagnetic", "kind_of_order_is_decided_in_this_method": true, "net_moment_μB_per_formula_unit": 0.91, "magnetisation_T": 0.1, "site_moments_μB": {"Pb": -0.03, "Pa": 0.62}, "spin_polarisation_at_fermi_level_percent": 71, "with_spin_orbit": {"sizes_of_spin_moments_μB": {"Pa": 0.43}, "net_spin_moment_μB_per_formula_unit": 0.6}, "without_it_on_the_same_k_points": {"sizes_of_spin_moments_μB": {"Pa": 0.64}, "net_spin_moment_μB_per_formula_unit": 0.98}, "list_of_orders": [{"order": "parallel spins", "energy_meV_per_magnetic_atom": 0}, {"order": "spins opposed in none of the Pa–Pa pairs at 3.96 Å and all at 7.34 Å", "energy_meV_per_magnetic_atom": 13.1}, {"order": "spins opposed in 1/4 of the Pa–Pa pairs at 3.96 Å and 1/4 at 7.34 Å", "energy_meV_per_magnetic_atom": 16.4}, {"order": "spins opposed in all of the Pa–Pa pairs at 3.96 Å and half at 7.34 Å", "energy_meV_per_magnetic_atom": 21}]}, "structure": {"cell": {"a": 3.961, "c": 13.572}, "sites": [["Pb", "2a", 0, 0, 0], ["La", "2a", 0, 0, 0.3434], ["Pa", "2a", 0, 0, 0.6542], ["O", "4b", 0, 0.5, 0.2349]], "relaxed_in": "r²SCAN", "starting_structure": "a guess, made by putting other elements into another crystal's structure, and relaxing or resizing it with learned potentials"}, "ground_state": {"method": "r²SCAN", "program": "dft", "energy_above_hull_meV_per_atom": 0}, "notes_on_the_results": {"notes": ["By their coarse meshes of k-points, the list's energies can be several meV off.", "The moments on protactinium are the spins alone, without the orbital moment, which opposes the spin and is usually as large or larger. The real moments on protactinium, and their order, may be quite different, and in many such metals they vanish.", "This is the lowest state found from ten collinear starts. The list's distances and energies, per Pa, are from rougher runs with fewer k-points, on the structure relaxed from parallel spins. With the full k-points, and relaxed only where that promised a gain, the best other state of short period lies 10.7 meV per Pa higher. An order that turns over less often, as with two layers up and two down, or unevenly, as with one spin in four, lies closer to parallel spins, at +9.5 meV per Pa with the full k-points, but isn't counted as the best other state. The list leaves out further states, from +27 up."]}}